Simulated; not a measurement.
{"title": "A matched pair for the selective deposition of Ru: Ru(EtCp)₂, with Hhfac as the inhibitor, on TiN(100) and on Si₃N₄", "precursor": "Ru(EtCp)₂ [bis(ethylcyclopentadienyl)ruthenium]", "inhibitor": "Hhfac [hexafluoroacetylacetone (enol)]", "co-reactant": "H₂ [hydrogen]", "series": ["Selective deposition: Ru(EtCp)₂ [bis(ethylcyclopentadienyl)ruthenium], after each inhibitor, on two surfaces. The first is bare TiN(100), and the second is amorphous Si₃N₄ with 4.3 NH₂ and 4.3 NH per nm²"], "method": "Plane-wave PAW DFT, on periodic slabs. Learned potentials quenched any glass and proposed the poses and paths, and r²SCAN+rVV10 refined the lowest, so it gives the structures, bond lengths and charges. The other functionals' energies are single points on those structures, with hybrids only where the slab has a gap. A lower pose or path may exist, and only a few sorts of first reaction were searched. On a layer those were up to three sorts at what is left of the surface, and one attack on the inhibitor.", "known_errors": "Such calculations failed our test of whether they predict a measured selectivity. A kinetic rule, which we fixed beforehand, turned their energies into a call of growth on one surface, on the other, or with no selectivity. It was right for 22 of 50 published cases (44%), where always saying “no selectivity” is right for 25. Of the 25 selective cases it got 6 and had 3 backwards, and it called 9 of the other 25 selective. Where all the functionals agreed it was right for 19 of 38. On 24 further cases it got 11, as does that same guess. This tests the slabs, the energies and that rule together, and says nothing of any one energy's accuracy. The simpler comparisons of rates that are given here weren't tested themselves, and neither they nor the methods' agreement should be read as a forecast of whether or where a film grows. Each surface is one small, ideal patch, which is taken to stay as it is. A rate is that of the most reactive site that was found, however scarce, so a face with few such sites can seem as reactive as one with many. Steps, grain boundaries, dirt, later reactions, the precursor's decomposition in the gas and the growth of nuclei are left out, so a ratio of first steps' rates isn't a film's selectivity. This method's transition states missed our check against measurements: r²SCAN+rVV10 put 18 of 19, mostly of small molecules on silicon and metals, lower against the gas than experiments do, and was off by 0.38 eV on average (76% of their mean size, or 3.7 decades in a rate at 250 °C), and rev-vdW-DF2 by 0.30 eV (59%). A second check judged r²SCAN+rVV10's mean errors by pass marks that we fixed beforehand. Its measurements are mostly of small molecules, and its desorptions mostly of weakly bound ones, near 200 K. The 55 free-energy barriers to desorption from metals were 22% off, mostly too high, which passes, but is no better than guessing one value for all (rev-vdW-DF2 was 30% off, mostly too low, and misses). Without Au and Ag r²SCAN+rVV10's error is 32%, which would miss. The 31 on bare oxides and graphite were 18% off, which passes (rev-vdW-DF2 was 29% off, and misses). The 20 prefactors of desorption were 1.5 decades off, mostly too high, which only just passes, but is no better than guessing one value for all. The 16 free-energy barriers to a first reaction on metals were 26% off, mostly too low, which misses (rev-vdW-DF2 was 26% off, mostly too low, and misses). The 14 free-energy barriers to a layer's decomposition on metals were 51% off, mostly too high, which misses, and is no better than guessing one value for all (rev-vdW-DF2 was 50% off, and misses). The worst was four times too high, in a perfect layer that left its fragments no free site, and 3 more layers gave no value. The 10 chances that a precursor reacts at a collision were 4.2 decades off, too high in 8, which misses, and is no better than guessing one value for all (rev-vdW-DF2 was 4.0 decades off, too high in 8, and misses). About half of those references are our estimates from the dose that saturates a face, whereas the calculation is for its best site. The 12 chances that H₂ or CH₄ reacts at a collision with a metal were 1.6 decades off, too high in 12, which passes (rev-vdW-DF2 was 1.0 decades off, too high in 10, and passes). The 43 full layers' densities were 27% off, which misses. On metals the outcome was right for 42 of 43 molecules that react on heating, and 18 of 27 that leave whole, which misses. Another 5 of its slowest cases hadn't ended. No rate was checked for a precursor of Mo, Ru or Hf, on a native oxide, or for any precursor on a layer. The Si₃N₄ slab isn't in its lowest form. The values here count from the slab as it was prepared, unless they say otherwise.", "definitions": "Energies are electronic ones, in eV, with no zero-point term. A binding energy, a top and a reaction energy count from the surface and the molecule apart, and are negative where they lie lower. A reaction's top is its highest saddle, or what stands in for one, and its products may lie higher still. Its barrier is that top above the whole molecule's bound state, as it's given. No barrier was searched between that state and the gas or a path's start, so the desorption barrier is taken as the binding's size. A reaction's values are those of the site where its path was followed, and its product may lie lower at another. A table of the fastest reaction's rates takes each method's own fastest at each temperature. But on a layer each reaction's way in from the gas was followed too, and gives the top where it's the harder step. A layer's loss counts from the intact layer, with any co-reactant apart. It's that of one of the better-held molecules, so a weaker one may go sooner, and the last ones later. A method that has no value for it is given r²SCAN+rVV10's in the fates. Those and the uptakes are a freshly dosed layer's, before any co-reactant. A star marks what is bound to the surface, and ·H a molecule or ligand that has taken up a hydrogen.", "rates": {"about": "Rates are by transition-state theory, from each named method's energies on r²SCAN+rVV10's structures, with a value for each temperature. The spread is the range of the methods' logarithms. rev-vdW-DF2 and optB88-vdW are close kin, so their agreement shows little. Gases are ideal, with their translation, rigid rotation, symmetry number and spin. Calculated vibrations are r²SCAN+rVV10's harmonic ones, of the whole molecule and of the surface's light atoms that it engages. A small imaginary one counts as real, and any under 50 cm⁻¹ is raised to that. Estimated vibrations come from a rule of ours, which turns a gas's rigid motions into soft vibrations and is fitted to calculated ones, so their prefactors are only typical ones. On 919 calculated states, most of them outside that fit, it misses the free energy's thermal part by 12% on average (about 13-fold in a rate at 280 °C), and by far more with bulky ligands, so it's shifted to match a like calculated state where there is one. For a bulky precursor that is bonded or reacting on an insulator's layer, that shift instead comes from fits of ours to how tightly its structure is held, made on about 4,000 calculated states. With each face left out in turn, they miss those states' thermal part by 5% on average (about threefold in a rate at 250 °C). They're less sure in the most crowded states, and at a top that is no saddle. On a conductor's layer the same fits are used, and are less sure, since they were made on insulators. They're corrected there by half of their mean miss on the clean face, for that precursor or else for others. Every site is taken to cover 0.2 nm², to match the calculated one, to ignore its neighbours and to trap each molecule that strikes it while it's empty. Desorption follows from that by detailed balance. “At once” marks a constant over kT/h, about 10¹³ s⁻¹, where this theory fails and no spread is given. A reaction's rate is how fast an unreacted site is converted for good, if that were its only reaction. A product can fall back until its by-product leaves, or until a further step uses it up, which is assumed to take a second. Only the time that a site spends unreacted is counted, so a rate can exceed that step's. A reaction with no barrier, whose product lies below the bound molecule, is taken straight from the gas, with no wait as that molecule, so its rate is an upper limit. A layer's group that leaves as a molecule counts as lost only once it's in the gas. An H atom that splits off an arriving molecule on a metal is assumed not to return. The rate includes the wait for a molecule, so it can't exceed the collisions, and methods that all reach that limit may still differ on the barrier. Tunnelling, other conformers and a weakly bound molecule's free gliding are left out, so the spread isn't the whole error. These are single steps on an ideal face, and not rates of growth.", "celsius": [150, 250, 350], "pressures_Pa": {"precursor": 10, "inhibitor": 100, "co-reactant": 100}}, "surfaces": {"TiN(100)": {"is": "bare TiN(100)", "work_function_eV": {"r²SCAN+rVV10": 2.79}}, "Si₃N₄": {"is": "amorphous Si₃N₄ with 4.3 NH₂ and 4.3 NH per nm²", "note": "This is one patch of 1.2 nm² of one glass, whose sites differ from each other and from other patches'. Its top has tetrahedra that share an edge, which may be unusually reactive.", "slab's_band_edges_from_the_vacuum_eV": {"r²SCAN+rVV10": {"highest_filled": -4.53, "lowest_empty": -0.76}, "HSE06-D3(BJ)": {"highest_filled": -5.15, "lowest_empty": -0.75}}}}, "precursor_on_the_clean_surfaces": {"TiN(100)": {"cell": "1.16 nm², 104 atoms before the gas, 3×3 k-points and 510 eV", "doubts": ["Some of these results are doubtful; see the notes after them."], "whole_molecule": {"held_by": "no bond or hydrogen bond, going by distances", "shortest_distances_Å": {"its C to the face's Ti": 2.78}, "bader_charge_of_the_bound_molecule_e": -0.08, "binding_energy_eV": {"r²SCAN+rVV10": -1.09, "rev-vdW-DF2": -0.86, "optB88-vdW": -1.1, "spread": "0.24 eV (22%)"}, "vibrations": "calculated", "desorption": {"log10_prefactor_per_second_at_250_C": 17.9, "log10_rate_constant_per_second": {"r²SCAN+rVV10": [5.9, 8.2, 9.8], "rev-vdW-DF2": [8.6, 10.4, 11.6], "optB88-vdW": [5.8, 8.2, 9.7], "spread": [2.8, 2.2, 1.9]}}}, "fastest_reaction_by_r²SCAN+rVV10_at_250_C": {"equation": "Ru(EtCp)₂ → C₁₄H₁₇Ru* + H*, by C–H scission, on the face's metal atoms", "doubts": ["Some of these results are doubtful; see the notes after them."], "sort": "scission of one of its C–H bonds on the face's metal atoms", "lengths_at_its_top_Å": {"C–H, parting": 2.07}, "bader_charge_of_the_gas's_atoms_at_its_end_e": -1.14, "reaction_energy_eV": {"r²SCAN+rVV10": -0.68, "rev-vdW-DF2": -0.2, "optB88-vdW": -0.58, "spread": "0.48 eV (71%)"}, "vibrations": "calculated", "log10_prefactor_per_second_at_250_C": 13.2, "notes_on_the_results": {"doubts": ["By r²SCAN+rVV10 at 250 °C its H could return within a second, so its rate holds only if that H is carried off.", "On its path the molecule comes near its periodic image, so the values include that contact.", "Its reaction energy is that of a lower form of the product, to which no way was calculated."]}}, "other_reactions": [{"equation": "Ru(EtCp)₂ → C₁₄H₁₇Ru* + H*, by C–H scission, with the H going to the face's N", "doubts": ["Some of these results are doubtful; see the notes after them."], "r²SCAN+rVV10": {"reaction_energy_eV": -0.38}, "notes_on_the_results": {"doubts": ["At 250 °C its product mostly falls back.", "On its path the molecule comes near its periodic image, so the values include that contact."]}}, {"equation": "Ru(EtCp)₂ → Ru(EtCp)* + EtCp*", "r²SCAN+rVV10": {"reaction_energy_eV": -1.98}}], "notes_on_the_results": {"doubts": ["The program warned of the electronic state or energy of the bound molecule (density in vacuum)."]}}, "Si₃N₄": {"cell": "1.16 nm², 105 atoms before the gas, 1×1 k-points and 510 eV", "doubts": ["Some of these results are doubtful; see the notes after them."], "whole_molecule": {"held_by": "no bond or hydrogen bond, going by distances", "shortest_distances_Å": {"its H to the face's Si": 2.65}, "bader_charge_of_the_bound_molecule_e": -0.01, "binding_energy_eV": {"r²SCAN+rVV10": -0.91, "rev-vdW-DF2": -0.8, "optB88-vdW": -1.08, "HSE06-D3(BJ)": -1.05, "ωB97M-V": -1.04, "spread": "0.28 eV (31%)"}, "vibrations": "calculated", "desorption": {"log10_prefactor_per_second_at_250_C": 17.6, "log10_rate_constant_per_second": {"r²SCAN+rVV10": [8.0, 9.8, 11.0], "rev-vdW-DF2": [9.3, 10.9, 12.0], "optB88-vdW": [6.0, 8.2, 9.7], "HSE06-D3(BJ)": [6.3, 8.5, 9.9], "ωB97M-V": [6.5, 8.6, 10.0], "spread": [3.3, 2.7, 2.3]}}}, "fastest_reaction_by_r²SCAN+rVV10_at_250_C": {"equation": "N–H* + Ru(EtCp)₂ → N–Ru(EtCp)* + EtCpH", "doubts": ["Some of these results are doubtful; see the notes after them."], "sort": "exchange of its EtCp with the face's N–H", "lengths_at_its_top_Å": {"N–H, parting": 1.43, "H–C, forming": 1.29, "Ru–N, forming": 2.11}, "reaction_energy_with_the_by_product_in_the_gas_eV": {"r²SCAN+rVV10": 1.74, "rev-vdW-DF2": 1.67, "optB88-vdW": 1.47, "HSE06-D3(BJ)": 1.69, "ωB97M-V": 1.82, "spread": "0.35 eV (20%)"}, "desorption_barrier_of_the_by_product_eV": {"r²SCAN+rVV10": 0.66, "rev-vdW-DF2": 0.56, "optB88-vdW": 0.74, "HSE06-D3(BJ)": 0.54, "ωB97M-V": 0.48, "spread": "0.26 eV (39%)"}, "vibrations": "calculated", "log10_prefactor_per_second_at_250_C": 12.3, "notes_on_the_results": {"doubts": ["A stretch of its way has no located saddle, and a higher one may lie there.", "A path with a saddle 0.18 eV lower was passed over, for its poorer product or its other stages."]}}, "notes_on_the_results": {"doubts": ["The bound molecule comes within 2.7 Å of its periodic image, so its energy includes that contact."]}}}, "inhibitor_on_the_clean_surfaces": {"TiN(100)": {"cell": "1.16 nm², 104 atoms before the gas, 3×3 k-points and 570 eV", "whole_molecule": {"held_by": "2 bonds between its O and the face's Ti and 1 bond between its C and the face's Ti", "shortest_distances_Å": {"its O to the face's Ti": 2.01, "its C to the face's Ti": 2.32}, "its_most_stretched_bond": "C–O, by 12%", "bader_charge_of_the_bound_molecule_e": -1.39, "binding_energy_eV": {"r²SCAN+rVV10": -3.35, "rev-vdW-DF2": -2.72, "optB88-vdW": -3.03, "spread": "0.63 eV (19%)"}, "vibrations": "calculated", "desorption": {"log10_prefactor_per_second_at_250_C": 19.3, "log10_rate_constant_per_second": {"r²SCAN+rVV10": [-19.8, -12.3, -7.3], "rev-vdW-DF2": [-12.3, -6.2, -2.2], "optB88-vdW": [-16.1, -9.3, -4.7], "spread": [7.5, 6.1]}}}, "fastest_reaction_by_r²SCAN+rVV10_at_250_C": {"equation": "Hhfac → hfac* + H*, by O–H scission, with the H going to the face's N", "doubts": ["Some of these results are doubtful; see the notes after them."], "sort": "scission of its O–H bond at the face's N", "lengths_at_its_top_Å": {"O–H, parting": 1.22, "H–N, forming": 1.27}, "bader_charge_of_the_gas's_atoms_at_its_end_e": -1.34, "vibrations": "calculated", "log10_prefactor_per_second_at_250_C": 11.9, "notes_on_the_results": {"doubts": ["By r²SCAN+rVV10 at 250 °C its H could return within a second, so its rate holds only if that H is carried off."]}}}, "Si₃N₄": {"cell": "1.16 nm², 105 atoms before the gas, 1×1 k-points and 570 eV", "whole_molecule": {"held_by": "1 hydrogen bond between its O and the face's H", "shortest_distances_Å": {"its O to the face's H": 2.14}, "bader_charge_of_the_bound_molecule_e": -0.13, "binding_energy_eV": {"r²SCAN+rVV10": -0.87, "rev-vdW-DF2": -0.73, "optB88-vdW": -0.96, "HSE06-D3(BJ)": -0.75, "ωB97M-V": -0.87, "spread": "0.23 eV (26%)"}, "vibrations": "calculated", "desorption": {"log10_prefactor_per_second_at_250_C": 18.1, "log10_rate_constant_per_second": {"r²SCAN+rVV10": [9.0, 10.8, 11.9], "rev-vdW-DF2": [10.7, 12.1, 13.1], "optB88-vdW": [7.9, 9.8, 11.2], "HSE06-D3(BJ)": [10.4, 11.9, 12.8], "ωB97M-V": [9.0, 10.7, 11.9], "spread": [2.8, 2.3, 1.9]}}}, "fastest_reaction_by_r²SCAN+rVV10_at_250_C": {"equation": "Hhfac → C₅HO₂F₆* + H*", "doubts": ["Some of these results are doubtful; see the notes after them."], "sort": "a reaction in which its O–H bond parts", "bader_charge_of_the_gas's_atoms_at_its_end_e": -0.44, "vibrations": "calculated", "notes_on_the_results": {"doubts": ["No barrier was found on the path to its product. By r²SCAN+rVV10 at 250 °C its product mostly falls back, so its rate rests on the assumed further step, and would be higher if that is quicker."]}}, "other_reactions": [{"equation": "Hhfac → hfac* + H*, by O–H scission, opening one of the face's Si–N bonds", "notes_on_the_results": {"doubts": ["At 250 °C its product mostly falls back."]}}, {"equation": "NH₂* + Hhfac → hfac* + NH₃", "doubts": ["Some of these results are doubtful; see the notes after them."], "r²SCAN+rVV10": {"reaction_energy_with_the_by_product_in_the_gas_eV": -0.66}, "notes_on_the_results": {"doubts": ["Another proposed path, which might be lower, came to nothing in DFT.", "A path with a saddle 0.13 eV lower was passed over, for its poorer product or its other stages."]}}]}}, "inhibitor_layers": {"TiN(100)": {"form": "a layer of C₅HO₂F₆ from Hhfac, held by O–Ti bonds (Hhfac → C₅HO₂F₆* + ½ H₂)", "doubts": ["Some of these results are doubtful; see the notes after them."], "molecules_in_the_cell": 5, "molecules_per_nm2": 2.8, "height_Å": 5.3, "bonds_to_the_face": {"O–Ti": {"for_each_molecule": 2.0, "mean_Å": 1.95}, "F–Ti": {"for_each_molecule": 0.2, "mean_Å": 2.37}}, "share_of_the_face_hidden_from_above": 0.97, "widest_opening_from_above_Å": 1.1, "widest_opening_with_one_missing_Å": 2.9, "energy_of_adding_the_first_eV": {"r²SCAN+rVV10": -3.36, "rev-vdW-DF2": -2.62, "optB88-vdW": -3.01, "spread": "0.74 eV (22%)"}, "loss_by_H₂": {"equation": "C₅HF₆O₂* + H₂ → Hhfac + H*", "doubts": ["Some of these results are doubtful; see the notes after them."], "reaction_energy_with_the_by_product_in_the_gas_eV": {"r²SCAN+rVV10": 2.77, "rev-vdW-DF2": 2.21, "optB88-vdW": 2.76, "spread": "0.56 eV (20%)"}, "vibrations": "calculated", "log10_rate_per_molecule_per_second": {"r²SCAN+rVV10": [-23.2, -16.7, -12.4], "rev-vdW-DF2": [-16.5, -11.6, -8.9], "optB88-vdW": [-23.0, -16.6, -12.3], "spread": [6.7, 3.5]}, "notes_on_the_results": {"doubts": ["Its saddle is DFT's version of a proposed path's top, and wasn't joined to the reactants and the product, so a higher one may lie on the way.", "The layer is crowded, in that its weakest molecule gains 1.2 eV less than a lone one in r²SCAN+rVV10. Any one molecule's loss can relieve that, so a fast loss may only thin the layer."]}}, "notes_on_the_results": {"doubts": ["The program warned of the cell with 6 molecules (density in vacuum)."]}}, "Si₃N₄": {"form": "a layer of C₅HO₂F₆ from Hhfac, held by O–Si bonds, in place of some of the face's NH₂ (Hhfac + NH₂* → C₅HO₂F₆* + NH₃)", "molecules_in_the_cell": 2, "molecules_per_nm2": 1.7, "height_Å": 3.5, "bonds_to_the_face": {"O–Si": {"for_each_molecule": 1.0, "mean_Å": 1.7}}, "hydrogen_bonds": {"the face's N–H to its O": {"for_each_molecule": 1.5, "mean_Å": 2.23}}, "share_of_the_face_hidden_from_above": 0.69, "widest_opening_from_above_Å": 2.4, "widest_opening_with_one_missing_Å": 6.9, "face's_protons_left_in_the_cell": {"N–H": 11}, "energy_of_adding_the_first_eV": {"r²SCAN+rVV10": -0.68, "rev-vdW-DF2": -0.58, "optB88-vdW": -0.8, "HSE06-D3(BJ)": -0.65, "ωB97M-V": -0.82, "spread": "0.24 eV (35%)"}, "loss_by_heat": {"equation": "C₅HF₆O₂* + H* → Hhfac", "reaction_energy_with_the_by_product_in_the_gas_eV": {"r²SCAN+rVV10": 4.19, "rev-vdW-DF2": 3.77, "optB88-vdW": 4.16, "HSE06-D3(BJ)": 4.08, "ωB97M-V": 4.38, "spread": "0.61 eV (15%)"}, "vibrations": "calculated", "log10_rate_per_molecule_per_second": {"r²SCAN+rVV10": [-31.8, -23.1, -17.3], "rev-vdW-DF2": [-28.5, -20.5, -15.1], "optB88-vdW": [-30.1, -21.4, -15.8], "HSE06-D3(BJ)": [-32.1, -23.4, -17.5], "ωB97M-V": [-33.4, -24.4, -18.4], "spread": [4.9, 3.9, 3.3]}}, "loss_by_H₂": {"equation": "C₅HF₆O₂* + H₂ → Hhfac + H*", "reaction_energy_with_the_by_product_in_the_gas_eV": {"r²SCAN+rVV10": 1.24, "rev-vdW-DF2": 1.06, "optB88-vdW": 1.41, "HSE06-D3(BJ)": 1.07, "ωB97M-V": 1.39, "spread": "0.35 eV (28%)"}, "vibrations": "calculated", "log10_rate_per_molecule_per_second": {"r²SCAN+rVV10": [-20.8, -16.3, -13.2], "rev-vdW-DF2": [-20.2, -15.8, -12.8], "optB88-vdW": [-20.9, -16.4, -13.3], "HSE06-D3(BJ)": [-21.7, -17.0, -13.8], "ωB97M-V": [-24.4, -19.2, -15.7], "spread": [4.2, 3.4, 2.9]}}}}, "precursor_on_a_full_layer": {"TiN(100)": {"cell": "1.78 nm², with 230 atoms in the slab and its layer, 2×2 k-points and a cutoff of 570 eV", "not_searched": ["The clean face's reaction Ru(EtCp)₂ → Ru(EtCp)* + EtCp* wasn't searched here.", "The clean face's reaction Ru(EtCp)₂ → C₁₄H₁₇Ru* + H*, by C–H scission, with the H going to the face's N wasn't searched here."], "whole_molecule": {"held_by": "no bond or hydrogen bond, going by distances", "shortest_distances_Å": {"its H to an inhibitor's F": 2.47}, "height_of_its_Ru_above_the_undisturbed_layer's_highest_heavy_atom_Å": 2.6, "bader_charge_of_the_bound_molecule_e": 0.1, "binding_energy_eV": {"r²SCAN+rVV10": -0.64, "rev-vdW-DF2": -0.51, "optB88-vdW": -0.85, "spread": "0.34 eV (53%)"}, "vibrations": "estimated", "desorption": {"log10_rate_constant_per_second": {"r²SCAN+rVV10": [11.9, "at once", "at once"], "rev-vdW-DF2": ["at once", "at once", "at once"], "optB88-vdW": [9.5, 11.2, 12.3]}}}}, "Si₃N₄": {"cell": "1.16 nm², with 127 atoms in the slab and its layer, 1×1 k-points and a cutoff of 570 eV", "whole_molecule": {"held_by": "no bond or hydrogen bond, going by distances", "shortest_distances_Å": {"its H to an inhibitor's F": 2.38}, "height_of_its_Ru_above_the_undisturbed_layer's_highest_heavy_atom_Å": 1.1, "bader_charge_of_the_bound_molecule_e": 0.05, "binding_energy_eV": {"r²SCAN+rVV10": -0.71, "rev-vdW-DF2": -0.57, "optB88-vdW": -0.9, "HSE06-D3(BJ)": -0.58, "spread": "0.33 eV (46%)"}, "vibrations": "estimated", "desorption": {"log10_prefactor_per_second_at_250_C": 18.2, "log10_rate_constant_per_second": {"r²SCAN+rVV10": [11.1, 12.5, "at once"], "rev-vdW-DF2": [12.8, "at once", "at once"], "optB88-vdW": [8.8, 10.6, 11.8], "HSE06-D3(BJ)": [12.6, "at once", "at once"], "spread": [4.0, null, null]}}}, "fastest_reaction_by_r²SCAN+rVV10_at_250_C": {"equation": "N–H* + Ru(EtCp)₂ → N–Ru(EtCp)* + EtCpH", "sort": "exchange of its EtCp with the face's N–H", "lengths_at_its_top_Å": {"N–H, parting": 1.43, "H–C, forming": 1.26, "Ru–N, forming": 2.19}, "reaction_energy_with_the_by_product_in_the_gas_eV": {"r²SCAN+rVV10": 3.39, "rev-vdW-DF2": 3.38, "optB88-vdW": 3.11, "HSE06-D3(BJ)": 3.46, "spread": "0.35 eV (10%)"}, "desorption_barrier_of_the_by_product_eV": {"r²SCAN+rVV10": 1.43, "rev-vdW-DF2": 1.31, "optB88-vdW": 1.47, "HSE06-D3(BJ)": 1.13, "spread": "0.34 eV (24%)"}, "vibrations": "estimated", "log10_prefactor_per_second_at_250_C": 12.4}}}, "precursor_on_a_layer_with_one_molecule_missing": {"TiN(100)": {"cell": "1.78 nm², with 216 atoms in the slab and its layer, 2×2 k-points and a cutoff of 570 eV", "whole_molecule": {"held_by": "no bond or hydrogen bond, going by distances", "shortest_distances_Å": {"its H to an inhibitor's F": 2.48}, "height_of_its_Ru_above_the_undisturbed_layer's_highest_heavy_atom_Å": 1.6, "bader_charge_of_the_bound_molecule_e": 0.08, "binding_energy_eV": {"r²SCAN+rVV10": -0.68, "rev-vdW-DF2": -0.51, "optB88-vdW": -0.84, "spread": "0.33 eV (49%)"}, "vibrations": "estimated", "desorption": {"log10_prefactor_per_second_at_250_C": 18.2, "log10_rate_constant_per_second": {"r²SCAN+rVV10": [11.5, 12.8, "at once"], "rev-vdW-DF2": ["at once", "at once", "at once"], "optB88-vdW": [9.5, 11.2, 12.3]}}}, "reactions": "The clean face's reaction Ru(EtCp)₂ → Ru(EtCp)* + EtCp* wasn't searched here. The clean face's reaction Ru(EtCp)₂ → C₁₄H₁₇Ru* + H*, by C–H scission, with the H going to the face's N wasn't searched here. The products of scission of one of its C–H bonds on the face's metal atoms didn't keep their bonds as DFT relaxed them. The products of an attack at the F that anchors the inhibitor, with a ligand going to the face's Ti didn't keep their bonds as DFT relaxed them."}, "Si₃N₄": {"cell": "1.16 nm², with 116 atoms in the slab and its layer, 1×1 k-points and a cutoff of 570 eV", "whole_molecule": {"held_by": "no bond or hydrogen bond, going by distances", "shortest_distances_Å": {"its H to the face's N": 2.45}, "height_of_its_Ru_above_the_undisturbed_layer's_highest_heavy_atom_Å": -0.4, "bader_charge_of_the_bound_molecule_e": 0.02, "binding_energy_eV": {"r²SCAN+rVV10": -1.23, "rev-vdW-DF2": -1.08, "optB88-vdW": -1.49, "HSE06-D3(BJ)": -1.27, "spread": "0.41 eV (33%)"}, "vibrations": "estimated", "desorption": {"log10_prefactor_per_second_at_250_C": 18.2, "log10_rate_constant_per_second": {"r²SCAN+rVV10": [4.9, 7.4, 9.2], "rev-vdW-DF2": [6.7, 8.9, 10.4], "optB88-vdW": [1.8, 5.0, 7.1], "HSE06-D3(BJ)": [4.4, 7.1, 8.9], "spread": [4.9, 3.9, 3.3]}}}, "fastest_reaction_by_r²SCAN+rVV10_at_250_C": {"equation": "N–H* + Ru(EtCp)₂ → N–Ru(EtCp)* + EtCpH", "sort": "exchange of its EtCp with the face's N–H", "lengths_at_its_top_Å": {"N–H, parting": 1.4, "H–C, forming": 1.31, "Ru–N, forming": 2.16}, "reaction_energy_with_the_by_product_in_the_gas_eV": {"r²SCAN+rVV10": 1.89, "rev-vdW-DF2": 1.85, "optB88-vdW": 1.6, "HSE06-D3(BJ)": 1.76, "spread": "0.29 eV (15%)"}, "desorption_barrier_of_the_by_product_eV": {"r²SCAN+rVV10": 1.36, "rev-vdW-DF2": 1.28, "optB88-vdW": 1.48, "HSE06-D3(BJ)": 1.09, "spread": "0.39 eV (29%)"}, "vibrations": "estimated", "log10_prefactor_per_second_at_250_C": 13.2}}}, "comparison": {"about": "These are calculated steps on ideal slabs, and no forecast of whether or where a film grows, even where the methods agree. A rule that we built on such steps called 22 of 50 published cases of selective deposition rightly (44%), where always saying “no selectivity” gets 25. What follows comes from the same states as the rates above. The precursor's uptake is how often an empty site gains it for at least a second. Where the bound molecule stays that long, every collision is assumed to count, less any that a calculated saddle before that state turns back. Otherwise it's the collisions times the chance of its likeliest reaction that leaves its central atom there. It has a range where a product can fall back or carry that atom off, or where the whole molecule, if it ignored its neighbours, would fill most sites but leaves within a second, as the further step that uses that state up takes a second or no time. Where r²SCAN+rVV10 has a by-product leave within that second, its calculated exit is the further step, and gives no range. By our own criterion the inhibitor stays where a lone molecule takes the layer's form within 100 s at 100 Pa, and then can't return to the gas within a second. A form that loses an H to a metal, or an acidic one to a bare metallic nitride's N or a metal's adsorbed O (whose hop to the metal is assumed), stays instead unless it's over 0.2 eV uphill in free energy, with that H adsorbed or gone as H₂ at 0.1 Pa, and always where we lack the H's energy. The layer is then taken to be complete, unless heat removes one of its molecules, or takes one over the top of a scission on a metal (other than a β hydrogen's), within a second, which may only thin it, and the precursor then has no rate. Nor has it where a form that wouldn't last crosses such a top, or loses one of two fragments other than H, sooner than it returns to the gas. Otherwise, where no form stays the surface is taken to be clean, though a few molecules may still break there, and where only another form does, whose layer wasn't calculated, the precursor has no rate. A layer is full by our own cut-off on what a further molecule gains, and a missing molecule's site is as it was before the inhibitor came. Further bonds, cross-links and reactions of a molecule's leftover ligands are left out, and only a few sorts of loss were searched. A form that has given off a by-product is assumed not to return, though on a hydroxylated oxide it might, by taking a neighbouring OH's proton.", "the_inhibitor's_fate": {"TiN(100)": {"note": "These leave out its decomposition, which has no calculated rate.", "r²SCAN+rVV10": ["stays unless it decomposes", "stays unless it decomposes", "stays unless it decomposes"], "rev-vdW-DF2": ["stays unless it decomposes", "stays unless it decomposes", "stays unless it decomposes"], "optB88-vdW": ["stays unless it decomposes", "stays unless it decomposes", "stays unless it decomposes"]}, "Si₃N₄": {"r²SCAN+rVV10": ["stays", "stays", "stays"], "rev-vdW-DF2": ["stays", "stays", "stays"], "optB88-vdW": ["stays", "stays", "stays"], "HSE06-D3(BJ)": ["stays", "stays", "stays"], "ωB97M-V": ["stays", "stays", "stays"]}}, "log10_of_the_precursor's_uptake_on_TiN(100)_over_that_on_Si₃N₄": {"without the inhibitor": {"r²SCAN+rVV10": ["16.6 to 21.8", "13.5 to 17.7", "11.4 to 15.0"], "rev-vdW-DF2": ["14.8 to 18.7", "12.1 to 15.2", "10.2 to 12.9"], "optB88-vdW": ["14.2 to 17.1", "11.6 to 13.9", "9.8 to 11.8"], "spread": [4.7, 3.8, 3.2]}}, "at_250_C": {"the inhibitor": "By r²SCAN+rVV10, on TiN(100) the inhibitor stays unless it decomposes, and on Si₃N₄ it stays. On TiN(100) no rate is given for the layer's loss by heat.", "without the inhibitor": "By r²SCAN+rVV10, on TiN(100) the precursor is taken up by reacting (Ru(EtCp)₂ → C₁₄H₁₇Ru* + H*, by C–H scission, on the face's metal atoms), at about 10^-3 s⁻¹, or at about 10^1 s⁻¹ if the product of another path (Ru(EtCp)₂ → C₁₄H₁₇Ru* + H*, by C–H scission, with the H going to the face's N), which can fall back, is used up at once. On TiN(100) that holds only if the H that it loses doesn't return. On Si₃N₄ the precursor is taken up by reacting (N–H* + Ru(EtCp)₂ → N–Ru(EtCp)* + EtCpH), at under 10^-10 s⁻¹. On Si₃N₄ part of that reaction's way has no calculated top, so the rate may be too high. On Si₃N₄ that reaction may have an easier way than the one that is given, so the rate may be too low. Its calculated uptake is at least tenfold faster on TiN(100) by all 3 methods."}}, "run_times": {"about": "Measured hours of all the calculations that this pair draws on, most of which other records share. A card is a GPU.", "programs": ["dft", "dft", "PET-MAD-S 1.6.0", "simple-dftd3 1.7"], "r²SCAN+rVV10": {"core_hours": 3193.43, "card_hours": 0.33}, "rev-vdW-DF2": {"core_hours": 153.58}, "optB88-vdW": {"core_hours": 171.56}, "HSE06-D3(BJ)": {"core_hours": 0.33, "card_hours": 0.22}, "ωB97M-V": {"core_hours": 0.6, "card_hours": 0.28}, "searches, and other runs": {"core_hours": 843.31, "card_hours": 0.23}}}